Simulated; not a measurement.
{"material": "ZrAuGa", "space_group": "P-6m2 (187)", "method": "Plane-wave PAW DFT in our DFT code, on a perfect, fully ordered crystal, which may really be disordered, or stable only at another pressure or temperature. The main method, r²SCAN, relaxed it at 0 K within its space group, and searched its primitive cell for a lower electronic or magnetic state. Its Fermi surface is in r²SCAN, PBEsol, LAK (the meta-GGA of Lebeda, Aschebrock and Kümmel), HSE06 and r²SCAN with spin–orbit coupling, all from that structure and any moments, with no further search. Spin–orbit coupling is left out unless it's named. The interpolated bands were cut into sheets at a row of energies, for a thermal mean at 295 K, and Chambers's formula was summed over the electrons' semiclassical orbits on them, without magnetic breakdown. Except in any section on phonons, the scattering isn't calculated. Every state is assumed to have either the same mean free path λ or the same relaxation time, whose size then cancels from the weak-field Hall coefficient.", "definitions": "The Hall tensor R is that of E = (R B) × J, and is negative for electrons. Its mean is a third of its trace. The Hall density is 1/|eR|, from that mean, and counts the carriers only for a single round pocket. ρλ is the resistivity times an equal path, and its mean is that of the mean conductivity. The Hall mobility is the size of the mean R over the mean resistivity, so in an anisotropic metal it mixes directions. It's left out where the anisotropy is extreme, or puts it above the mobility for every choice of axes. The ballistic conductance is per area of the named plane. x lies along a, y in the plane of a and b, and z at right angles to both.", "tests": "Our tests, as shares of a Hall tensor's largest component (or of 0.5e-10 m³/C, if that is more), for assumed scattering: in the main method, finer meshes and sheets moved about 4,000 metals' tensors at 0 K by a median 0.3%, about one in 100 by over 10%, and the worst by 56%. Our own sum over the triangles stands in for the orbits where the usual sheets failed, where ρλ differs over tenfold between directions, or where the tensors at 0 and 295 K lie very far apart. In PBEsol, VASP with BoltzTraP2 repeated 131 cells of up to 8 atoms within a median 2.5% for equal paths and 5% for equal times, though a tenth were over about 20% off, and the worst 73%. The finer settings moved the mean transverse magnetoresistance at 100 T nm by a median 0.3% of itself and up to 20%, where it's over 0.001%. HSE06's k-mesh is twice as coarse as the others', and neither it nor the phonons' meshes were tested.", "lab_check": "Our Hall coefficients missed their lab check, which was fixed beforehand for equal paths. In 15 nonmagnetic compounds at room temperature, two of them silicides and none an aluminide, the main method's differed from the measured ones by a median 59%, with one sign wrong, and 5 of 14 elements' signs were wrong too. For equal times the compounds' differed by 57%, with no sign wrong. With the phonons' own scattering they differed by 39%, with no sign wrong, in the 14 that gave a value. Most of the measurements are of films or were read off figures, and three doubtful ones were left out. Other studies of three of our worst misses, which we looked for only afterwards, differ from those used by up to tenfold and lie nearer to ours, so these figures may overstate our errors up to twofold.", "doubts": ["Some of these results are doubtful; see the notes after them."], "with_the_phonons'_scattering": {"method": "The linearised Boltzmann equation was solved at 295 K, at each functional's own 0 K lattice and without spin–orbit coupling, with harmonic phonons and their couplings from density-functional perturbation theory. It leaves out thermal expansion, anharmonicity, defects and all other scattering. The mean free path is ρλ over the resistivity, averaged over three axes.", "by_method": {"r²SCAN": {"Hall_coefficient_1e-10_m3_C": {"field along a": 39.5, "field along c": 60.6, "mean": 46.5}, "resistivity_uohm_cm": {"along a": 45.2, "along c": 91.2, "mean": 54.4}, "mean_free_path_nm": 7.52, "Hall_mobility_cm2_V_s": 86.0, "cell_lengths_A": [4.344, 4.344, 6.795]}}, "the_resistivity's_lab_check": "This method missed its lab check. At room temperature the main method differed from the measured phonon-limited resistivities of 10 compounds by a factor of 1.6 on average (7 too low). Studies of one compound can differ by 70%. It differed from 16 less certain values, most of which include defects' resistance, by a factor of 1.9 on average (15 too low)."}, "Hall_coefficient_at_295_K_for_assumed_scattering_1e-10_m3_C": {"r²SCAN": {"equal_mean_free_paths": {"field along a": -18.9, "field along c": 22.6, "mean": -5.06}, "equal_relaxation_times": {"field along a": 18.8, "field along c": 45.0, "mean": 27.5}}, "PBEsol": {"equal_mean_free_paths": {"field along a": -14.6, "field along c": 18.6, "mean": -3.51}, "equal_relaxation_times": {"field along a": 13.6, "field along c": 35.1, "mean": 20.7}}, "LAK": {"equal_mean_free_paths": {"field along a": -20.6, "field along c": 24.6, "mean": -5.5}, "equal_relaxation_times": {"field along a": 23.4, "field along c": 51.4, "mean": 32.7}}, "HSE06": {"equal_mean_free_paths": {"field along a": -25.8, "field along c": 27.3, "mean": -8.13}, "equal_relaxation_times": {"field along a": 24.4, "field along c": 55.5, "mean": 34.8}}, "r²SCAN with spin–orbit coupling": {"equal_mean_free_paths": {"field along a": -19.8, "field along c": 23.4, "mean": -5.41}, "equal_relaxation_times": {"field along a": 19.0, "field along c": 46.0, "mean": 28.0}}}, "its_mean_for_equal_paths": {"sign": "All 5 methods with a value have it negative, though they share that assumption.", "range_across_methods_1e-10_m3_C": 4.62, "as_percent_of_their_mean_size": 84.0, "equal_times_give_the_opposite_sign_in": ["r²SCAN", "PBEsol", "LAK", "HSE06", "r²SCAN with spin–orbit coupling"]}, "by_band_in_r²SCAN_for_equal_paths": {"about": "The bands near the Fermi level, upwards in energy, but for those with next to no part. Two that a screw axis sticks together on a face of the zone count as one.", "bands": [{"percent_of_the_conductivity": 17.5, "part_of_the_mean_Hall_coefficient_1e-10_m3_C": 5.05}, {"percent_of_the_conductivity": 24.1, "part_of_the_mean_Hall_coefficient_1e-10_m3_C": 5.7}, {"percent_of_the_conductivity": 58.4, "part_of_the_mean_Hall_coefficient_1e-10_m3_C": -15.8}]}, "magnetoresistance": {"about": "The rise of the resistivity in a field, in % and to no finer than 0.001, for equal paths. It depends only on the field times the path. A mean is over fields and currents along x, y and z. These values have no lab check.", "transverse_mean": {"r²SCAN": {"100 T nm": 0.8, "1000 T nm": 42.0}, "PBEsol": {"100 T nm": 0.68, "1000 T nm": 38.0}, "LAK": {"100 T nm": 0.85, "1000 T nm": 45.0}, "HSE06": {"100 T nm": 0.95, "1000 T nm": 48.0}, "r²SCAN with spin–orbit coupling": {"100 T nm": 0.84, "1000 T nm": 43.0}}, "longitudinal_mean": {"r²SCAN": {"100 T nm": 0.31, "1000 T nm": 12.0}, "PBEsol": {"100 T nm": 0.27, "1000 T nm": 11.0}, "LAK": {"100 T nm": 0.31, "1000 T nm": 12.0}, "HSE06": {"100 T nm": 0.38, "1000 T nm": 13.0}, "r²SCAN with spin–orbit coupling": {"100 T nm": 0.32, "1000 T nm": 12.0}}, "in_r²SCAN_at_100_T_nm": {"field along x": {"current along x": 0.45, "current along y": 1.1, "current along z": 0.96}, "field along y": {"current along x": 1.1, "current along y": 0.45, "current along z": 0.96}, "field along z": {"current along x": 0.34, "current along y": 0.34, "current along z": 0.026}}}, "Fermi_surface": {"r²SCAN": {"rho_lambda_1e-16_ohm_m2": {"along a": 41.8, "along c": 37.0, "mean": 40.1}, "mean_speed_1e5_m_s": 4.13, "ballistic_conductance_1e15_S_m2": {"(0001)": 0.19, "(10-10)": 0.176, "(11-20)": 0.178, "(10-11)": 0.189}}, "PBEsol": {"rho_lambda_1e-16_ohm_m2": {"along a": 36.6, "along c": 32.1, "mean": 35.0}, "mean_speed_1e5_m_s": 4.08, "ballistic_conductance_1e15_S_m2": {"(0001)": 0.219, "(10-10)": 0.202, "(11-20)": 0.204, "(10-11)": 0.216}}, "LAK": {"rho_lambda_1e-16_ohm_m2": {"along a": 45.8, "along c": 39.7, "mean": 43.6}, "mean_speed_1e5_m_s": 4.11, "ballistic_conductance_1e15_S_m2": {"(0001)": 0.176, "(10-10)": 0.161, "(11-20)": 0.163, "(10-11)": 0.173}}, "HSE06": {"rho_lambda_1e-16_ohm_m2": {"along a": 46.5, "along c": 44.4, "mean": 45.8}, "mean_speed_1e5_m_s": 4.39, "ballistic_conductance_1e15_S_m2": {"(0001)": 0.16, "(10-10)": 0.157, "(11-20)": 0.159, "(10-11)": 0.165}}, "r²SCAN with spin–orbit coupling": {"rho_lambda_1e-16_ohm_m2": {"along a": 44.0, "along c": 38.0, "mean": 41.8}, "mean_speed_1e5_m_s": 3.97, "ballistic_conductance_1e15_S_m2": {"(0001)": 0.184, "(10-10)": 0.168, "(11-20)": 0.171, "(10-11)": 0.18}}}, "at_0_K": {"Hall_coefficient_1e-10_m3_C": {"r²SCAN": {"equal_mean_free_paths": {"field along a": -19.5, "field along c": 20.9, "mean": -5.99}, "equal_relaxation_times": {"field along a": 18.0, "field along c": 44.1, "mean": 26.7}}, "LAK": {"equal_mean_free_paths": {"field along a": -22.3, "field along c": 22.4, "mean": -7.38}, "equal_relaxation_times": {"field along a": 22.6, "field along c": 50.6, "mean": 31.9}}, "HSE06": {"equal_mean_free_paths": {"field along a": -27.0, "field along c": 24.9, "mean": -9.7}, "equal_relaxation_times": {"field along a": 23.6, "field along c": 54.7, "mean": 33.9}}, "r²SCAN with spin–orbit coupling": {"equal_mean_free_paths": {"field along a": -20.9, "field along c": 21.8, "mean": -6.71}, "equal_relaxation_times": {"field along a": 18.2, "field along c": 45.1, "mean": 27.2}}}, "largest_change_of_a_component_with_finer_meshes_and_sheets_in_r²SCAN": {"equal_mean_free_paths": {"1e-10_m3_C": 0.012, "percent_of_the_largest_component": 0.1}, "equal_relaxation_times": {"1e-10_m3_C": 0.057, "percent_of_the_largest_component": 0.1}}}, "copper_calculated_likewise": {"Hall_coefficient_at_295_K_1e-10_m3_C": {"with_the_phonons'_scattering": {"r²SCAN": -0.399, "PBEsol": -0.389, "RPBE": -0.477}, "equal_mean_free_paths": {"r²SCAN": -0.357, "PBEsol": -0.358, "LAK": -0.35, "HSE06": -0.375}, "equal_relaxation_times": {"r²SCAN": -0.452, "PBEsol": -0.453, "LAK": -0.444, "HSE06": -0.472}}, "transverse_magnetoresistance_at_100_T_nm_percent": {"r²SCAN": 0.027, "PBEsol": 0.027, "LAK": 0.027, "HSE06": 0.028}}, "structure_in_r²SCAN": {"conventional_cell": {"lengths_A": [4.3441, 4.3441, 6.7954], "angles_deg": [90.0, 90.0, 120.0]}, "primitive_vectors_A": [[4.3441, 0.0, 0.0], [-2.1721, 3.7621, 0.0], [0.0, 0.0, 6.7954]], "fractional_sites": [["Zr", 0.0, 0.0, 0.0], ["Zr", 0.0, 0.0, 0.5], ["Au", 0.3333, 0.6667, 0.212], ["Au", 0.3333, 0.6667, 0.788], ["Ga", 0.6667, 0.3333, 0.2887], ["Ga", 0.6667, 0.3333, 0.7113]]}, "notes_on_the_results": {"doubts": ["The mean Hall coefficient's sign depends on the scattering: r²SCAN's for equal paths is the opposite of that for equal times and the phonons' own scattering in r²SCAN, and so may be wrong.", "In r²SCAN its bands' parts of the mean Hall coefficient for equal paths nearly cancel, so unequal scattering could change even its sign."]}, "run_times": ["r²SCAN relaxation of the crystal, with a search for lower electronic states, in our DFT code (6 atoms): 76 s on 32 vCPUs (Intel Xeon).", "r²SCAN Fermi sheets at 295 K, with their orbits in a magnetic field, in our DFT code (6 atoms): 70 s on 16 vCPUs (AMD EPYC 9755).", "r²SCAN Fermi sheets at 0 K, with their orbits in a magnetic field, in our DFT code, 2 runs (6 atoms): 23 to 43 s each on 16 vCPUs (Intel Xeon).", "PBEsol Fermi sheets at 295 K, with their orbits in a magnetic field, in our DFT code (6 atoms): 21 s on 16 vCPUs (AMD EPYC).", "LAK Fermi sheets at 295 K, with their orbits in a magnetic field, in our DFT code (6 atoms): 64 s on 16 vCPUs (Intel Xeon).", "LAK Fermi sheets at 0 K, with their orbits in a magnetic field, in our DFT code (6 atoms): 58 s on 16 vCPUs (Intel Xeon).", "HSE06 Fermi sheets at 295 K, with their orbits in a magnetic field, in our DFT code (6 atoms): 38 s on 16 vCPUs (AMD EPYC).", "HSE06 Fermi sheets at 0 K, with their orbits in a magnetic field, in our DFT code (6 atoms): 90 s on 16 vCPUs (Intel Xeon).", "r²SCAN with spin–orbit coupling Fermi sheets at 295 K, with their orbits in a magnetic field, in our DFT code (6 atoms): 244 s on 16 vCPUs (Intel Xeon).", "r²SCAN with spin–orbit coupling Fermi sheets at 0 K, with their orbits in a magnetic field, in our DFT code (6 atoms): 79 s on 16 vCPUs (AMD EPYC 9755).", "r²SCAN phonons and their Hall coefficient, in our DFT code (6 atoms): 974 s on 32 vCPUs (Intel Xeon)."]}